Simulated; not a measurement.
{"formula": "Ba3Cd2Sb4", "space_group": "C2/m", "property": "Seebeck coefficient against doping and temperature", "of": {"carriers": "holes"}, "method": {"name": "Boltzmann equation at a constant relaxation time, on r²SCAN's bands with spin–orbit coupling and without rVV10", "program": "The DFT code and BoltzTraP2 26.3.1", "known_error": "In our tests on six undoped semimetals at 300 K, it had the wrong sign in four, and missed the measured coefficients by 9 to 177 μV/K. In later tests with the DFT code on ScAs and WSi₂, whose bands overlap by over 1 eV, it had the right signs, and missed their small coefficients by up to 7 μV/K. Our only test on a doped crystal whose bands overlap by over 0.1 eV in r²SCAN was Cu₃SbSe₄, which is really a semiconductor, and there it missed measured coefficients by up to 340 μV/K. Our checks add no k-points between the lines that a note describes, so a value can occasionally be off by several times what they show, above all where many bands cross near an edge, as in a supercell."}, "notes": ["Each mass is that of one parabolic band with as many holes and the same conductivity or Seebeck coefficient. Those are of the holes alone, and count the undoped crystal's own among them.", "The values without an axis are for grains of all orientations side by side. In so low a symmetry the axes are the conductivity's principal ones, which are found anew at each doping and temperature.", "While one sign of carrier conducts, the coefficient depends on how the relaxation time changes with energy, and not on its length. The second set of values has scattering in proportion to the density of states, which in doped crystals missed measurements by more, nearly always falling short, and sometimes had the wrong sign. Among undoped semimetals it had the measured sign in CoSi, NbP, NbAs, TaAs and ScAs, but on r²SCAN's bands not in Fe₂VAl.", "Doping only moves the Fermi level in the static crystal's bands, which is crude at 10²¹ per cm³. Phonon drag and polarons are left out, and whether the crystal can be so doped or so heated isn't calculated."], "caution": "Some of these results are doubtful; see the notes after them.", "structure": {"cell": {"a": 17.936, "b": 4.878, "c": 7.725, "beta": 112.17}, "sites": [["Ba", "2a", 0, 0, 0], ["Ba", "4i", 0.1426, 0, 0.5911], ["Cd", "4i", 0.3321, 0, 0.0293], ["Sb", "4i", 0.2074, 0, 0.1954], ["Sb", "4i", 0.4974, 0, 0.3152]], "relaxed_in": "r²SCAN+rVV10", "starting_structure": "a measured one from the Crystallography Open Database"}, "values": {"net_doping_per_cm3": [1e+18, 1e+19, 1e+20, 1e+21], "seebeck_coefficient_microvolt_per_K": {"300 K": [-7, -5, 19, 13], "600 K": [-8, -6, 9, 26], "900 K": [-13, -12, -1, 36]}, "seebeck_coefficient_with_scattering_by_density_of_states_microvolt_per_K": {"300 K": [-20, -19, -9, 6], "600 K": [-42, -41, -31, 1], "900 K": [-63, -63, -56, -12]}, "seebeck_coefficient_by_axis_microvolt_per_K": {"best conducting": {"300 K": [-14, -11, 14, 17], "600 K": [-41, -40, -25, 36], "900 K": [-61, -61, -52, 51]}, "second": {"300 K": [-5, -3, 21, 5], "600 K": [24, 25, 38, -1], "900 K": [37, 38, 46, -10]}, "third": {"300 K": [61, 60, 56, 18], "600 K": [100, 100, 97, 62], "900 K": [138, 138, 134, 110]}}, "conductivity_over_relaxation_time_1e18_per_ohm_m_s": {"300 K": [17, 17, 18, 35], "600 K": [21, 21, 21, 34], "900 K": [25, 25, 25, 33]}, "conductivity_over_relaxation_time_by_axis_1e18_per_ohm_m_s": {"best conducting": {"300 K": [26, 26, 26, 65], "600 K": [33, 33, 31, 62], "900 K": [40, 40, 37, 59]}, "second": {"300 K": [24, 24, 24, 34], "600 K": [28, 28, 30, 33], "900 K": [32, 32, 33, 32]}, "third": {"300 K": [1.8, 1.8, 2.3, 6.9], "600 K": [2.0, 2.0, 2.5, 7.1], "900 K": [2.3, 2.3, 2.7, 7.6]}}, "undoped_seebeck_coefficient_microvolt_per_K": {"300 K": -7, "600 K": -8, "900 K": -13}, "undoped_seebeck_coefficient_with_scattering_by_density_of_states_microvolt_per_K": {"300 K": -20, "600 K": -43, "900 K": -63}, "undoped_seebeck_coefficient_by_axis_microvolt_per_K": {"best conducting": {"300 K": -15, "600 K": -42, "900 K": -61}, "second": {"300 K": -5, "600 K": 23, "900 K": 37}, "third": {"300 K": 61, "600 K": 100, "900 K": 138}}, "undoped_conductivity_over_relaxation_time_1e18_per_ohm_m_s": {"300 K": 17, "600 K": 21, "900 K": 25}, "undoped_conductivity_over_relaxation_time_by_axis_1e18_per_ohm_m_s": {"best conducting": {"300 K": 26, "600 K": 33, "900 K": 40}, "second": {"300 K": 24, "600 K": 28, "900 K": 32}, "third": {"300 K": 1.8, "600 K": 2.0, "900 K": 2.3}}, "undoped_carriers_of_each_sign_per_cm3": {"300 K": 7.3e+19, "600 K": 1.2e+20, "900 K": 1.8e+20}, "fermi_level_below_the_valence_band_top_eV": {"300 K": [0.1, 0.1, 0.13, 0.33], "600 K": [0.09, 0.09, 0.12, 0.33], "900 K": [0.08, 0.08, 0.11, 0.31]}, "conductivity_mass_in_electron_masses": {"300 K": [0.27, 0.27, 0.3, 0.8], "600 K": [0.37, 0.38, 0.41, 0.84], "900 K": [0.5, 0.5, 0.53, 0.9]}, "seebeck_mass_in_electron_masses": {"300 K": [0.77, 0.78, 0.84, 0.45], "600 K": [0.77, 0.77, 0.76, 0.49], "900 K": [0.74, 0.74, 0.73, 0.6]}, "highest_power_factor_over_relaxation_time_1e10_W_per_m_K2_s": {"300 K": 2.5, "600 K": 3.3, "900 K": 4.2}, "doping_at_that_power_factor_per_cm3": {"300 K": 3e+20, "600 K": 5e+20, "900 K": 1e+21}, "seebeck_coefficient_at_that_power_factor_microvolt_per_K": {"300 K": 34, "600 K": 35, "900 K": 36}, "overlap_of_these_bands_eV": 0.17}, "ground_state": {"method": "r²SCAN+rVV10", "program": "dft", "energy_above_hull_meV_per_atom": 0, "magnetic_order": "none"}, "notes_on_the_results": {"notes": ["The undoped crystal's own electrons and holes change the coefficient by 10 μV/K or more up to 10²⁰ per cm³ at 300 K, up to 10²⁰ at 600 K and up to 10²¹ at 900 K, and the second set's often at heavier doping and lower temperature too. Those values, of which some even have their sign reversed, hang on the overlap, and on giving electrons and holes the same relaxation time. r²SCAN can close a real gap. HSE06 gives these bands no gap.", "The bands have an overlap of 0.17 eV, against an overlap of 0.17 eV without spin–orbit coupling. A narrow gap or an overlap can change much with the method, and these results with it.", "Within 0.3 eV of their top, the valence bands have maxima at a point near k = (0.31, 0, −0.33) (2 valleys), at Γ (one valley, 0.20 eV lower) and at the zone-boundary point k = (1, 0, 0) (one valley, 0.21 eV lower). Here k is in the reciprocal axes of the conventional cell. Valleys with a barrier of under 15 meV between them count as one. Where two bands cross, the interpolation can make the crossing look like a valley.", "The sums count the calculated bands' states within 1.2 eV of the band edges, with BoltzTraP2's limit on the Fermi function's argument (fd._FD_XMAX) set to 60. For the second set, our script finds the mean squared velocity at each energy in bins of 0.005 meV, on up to eight randomly shifted k-meshes.", "BoltzTraP2 interpolated the bands from 1,609 k-points that symmetry leaves distinct, and misses further points near the edges by about 1 meV. The crystal's lattice planes lie up to 8.3 Å apart, so each k-point near a band edge was put on a line of 12 across the zone, at right angles to those planes. As a check, the sums were repeated with lines of half as many, and with a Fourier series that is smoother from one line to the next, and on a coarser mesh of the interpolated bands, each time with other random shifts. That changes the given tables of Seebeck coefficients and conductivities by 4% or less, with a coefficient's size taken as at least 86 μV/K and at most 500.", "If the real crystal has a gap, even HSE06 may leave it too narrow or closed, since the structure was relaxed without one, which can move the bonds that set it.", "The undoped values hang on the overlap, and the coefficient above all on the assumption that electrons and holes have the same relaxation time.", "The highest power factor is sought among the dopings of 10¹⁷ to 10²¹ per cm³ that give the coefficient the carriers' own sign, and leave the Fermi level within 0.5 eV of the overlap. At 900 K it is still rising at one of those limits. At 300, 600 and 900 K its coefficient is under 100 μV/K in size, so the carriers' own conduction of heat would leave a poor thermoelectric.", "The remaining notes are on the crystal's structure and ground state.", "The ground state's bands, in r²SCAN+rVV10, touch or overlap only slightly, and that functional can close a real gap."]}, "run_times": {"this_property": ["r²SCAN single point, 2 runs (9 atoms): 10 s (36 k-points) and 21 s (135 k-points) on 4 vCPUs (AMD EPYC).", "r²SCAN single point (9 atoms, 300 k-points): 14 s on 16 vCPUs (AMD EPYC).", "r²SCAN single point with band energies, 3 runs (9 atoms, 160 k-points): from 13 s (bands at 55 k-points) to 26 s (bands at 241 k-points) on 16 vCPUs (AMD EPYC), summing to 53 s.", "r²SCAN+SOC single point with band energies, 4 runs (9 atoms, 200 k-points): from 42 s (bands at 40 k-points) to 1.8 min (bands at 272 k-points) on 16 vCPUs (AMD EPYC), summing to 5.3 min.", "r²SCAN+SOC single point with band energies, 4 runs (9 atoms, 200 k-points): from 61 s (bands at 232 k-points) to 3.2 min (bands at 233 k-points) on 16 vCPUs (Intel Xeon), summing to 7.2 min.", "BoltzTraP2, band interpolation and Boltzmann transport, 4 runs (9 atoms, 8 bands): from 33 s to 87 s (both of those: 1,609 irreducible k-points) on 4 vCPUs (AMD EPYC), summing to 4.4 min.", "BoltzTraP2, band interpolation and search for valleys (9 atoms, 8 bands, 684 irreducible k-points): 17 s on 4 vCPUs (Intel Xeon).", "Together these used 4.0 vCPU-hours."]}}